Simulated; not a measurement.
{"formula": "CsTi3Bi5", "space_group": "P6/mmm", "property": "relaxed structure and ground state", "method": {"name": "r²SCANh", "program": "dft", "in_general": "The crystal is relaxed with density functional theory in a plane-wave PAW code, using r²SCANh, a hybrid of r²SCAN with a tenth of exact exchange, with spin. DFT starts from a learned potential's guess (PET-MAD or PET-OMat) where that lies near the starting structure, and from the starting structure too where the guess goes far. A few collinear magnetic orders are tried wherever a moment survives, and the relaxation keeps the starting symmetry unless such an order lowers it. All this is at 0 K, for perfectly ordered crystals, without zero-point energy, spin–orbit coupling, a Hubbard U or long-range dispersion forces. Here r²SCAN relaxes each crystal first and searches its magnetic orders. r²SCANh then relaxes it again on a coarser k-mesh, and its energy is corrected to the usual mesh by the change that r²SCAN shows between the two. That leaves an error of about 2 meV per atom in an insulator, and up to 20 in a metal. Where both functionals give a crystal no moments and a gap of over 0.15 eV, and r²SCAN shows that the coarser mesh displaces its structure, that is corrected in the same way."}, "notes": ["r²SCANh began from r²SCAN's result, and ran on a coarser k-mesh. Its energy is corrected to the usual mesh by the change that r²SCAN shows between the two, which in a metal leaves it uncertain by 5 to 20 meV per atom."], "values": {"volume_Å3_per_atom": 31.39, "density_g_per_cm3": 7.77, "band_gap_eV": 0.0, "magnetic_order": "ferromagnetic", "net_spin_moment_μB_per_formula_unit": 0.2, "largest_atomic_spin_moment_μB": 0.12}, "structure": {"cell": {"a": 5.782, "c": 9.758}, "sites": [["Cs", "1a", 0, 0, 0], ["Ti", "3g", 0.5, 0, 0.5], ["Bi", "1b", 0, 0, 0.5], ["Bi", "4h", "1/3", "2/3", 0.2508]], "relaxed_in": "r²SCANh", "starting_structure": "a calculated one from the Open Quantum Materials Database", "before_relaxation": {"space_group": "P6/mmm", "cell": {"a": 5.799, "c": 9.372}, "sites": [["Cs", "1a", 0, 0, 0], ["Ti", "3g", 0.5, 0, 0.5], ["Bi", "1b", 0, 0, 0.5], ["Bi", "4h", "1/3", "2/3", 0.2387]]}}, "notes_on_the_results": {"notes": ["Relaxed CsTi₃Bi₅: space group P6/mmm, 9 atoms in the primitive cell, 31.39 Å³ per atom, 7.77 g/cm³", "Neighbours: Cs has 12 Bi at 4.14 Å [2 more Bi at 4.88 Å]. Ti has 4 Ti at 2.89 Å and 6 Bi (2 at 2.89 and 4 at 2.95 Å). Bi1 has 6 Ti at 2.89 Å. Bi2 has 3 Ti at 2.95 Å, 3 Bi at 3.34 Å and 3 Cs at 4.14 Å [3 more Bi at 4.13 Å].", "Formation energy: −0.407 eV per atom, from bcc Cs (space group Im-3m), hcp Ti (space group P6_3/mmc) and rhombohedral Bi (space group R-3m).", "Magnetism: ferromagnetic, with a net moment of 0.20 μB per formula unit (μ₀M = 0.008 T). The moments within atomic spheres, whose radii are about 0.4 of each atom's shortest bond and so grow with it, are Ti 0.12, Bi1 −0.04 μB. r²SCAN gives smaller moments or none. These came from a start with parallel high spins in r²SCANh, which ended 2 meV per atom below its run from r²SCAN's state, before any atom moved. Opposed spins of that size weren't tried, so they may lie lower.", "r²SCAN had relaxed the crystal to 31.60 Å³ per atom.", "Band gap (r²SCANh): none, so it is a metal."]}, "run_times": {"this_calculation": ["The learned potential PET-MAD, first guess at the structure, which DFT may not use (9 atoms): 19 s on 4 vCPUs (AMD EPYC).", "r²SCAN single point, 14 runs: from 7 s (9 atoms, 75 k-points, spin-polarised) to 45 s (9 atoms, 405 k-points, spin-polarised) on 4 vCPUs, summing to 3.8 min.", "r²SCAN single point, 2 runs (18 atoms, 72 k-points, spin-polarised, light settings): 15 to 20 s each on 16 vCPUs (AMD EPYC).", "r²SCAN relaxation (9 atoms, 196 k-points, 5 steps): 8 s on 16 vCPUs (AMD EPYC).", "r²SCANh single point, 3 runs (9 atoms, 75 k-points): from 59 s to 5.5 min (spin-polarised) on 16 vCPUs, summing to 9.9 min.", "r²SCANh relaxation, 2 runs (9 atoms, 75 k-points, 4 steps): 3.1 min and 9.1 min (spin-polarised) on 16 vCPUs (Intel Xeon).", "Together these used 6.4 vCPU-hours."]}}